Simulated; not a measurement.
{"material": "4 layers of GaS, stacked as AbbA CaaC AccA CbbC", "series": ["4 layers of GaS: the stacking changes"], "method": "Plane-wave PAW DFT in VASP, with static nuclei and a dipole correction, for a free-standing stack. It's relaxed in r²SCAN+rVV10 at 480 eV and 12×12 k-points, and again in each of rev-vdW-DF2, optB86b-vdW and LDA, on that method's own lattice. The lattice is the lone layer's. HSE06-D3(BJ) gives single points on the r²SCAN+rVV10 structures, at 350 eV and 6×6 k-points. Levels are generalised Kohn–Sham ones, on the mesh and the lines of symmetry, or for HSE06 on its mesh and at the main method's edges and valleys. Spin–orbit coupling is left out unless it's named, and starts with spin were tried in r²SCAN+rVV10. Each layer's type of structure is assumed, and it may never have been made in that form. The stacking is chosen, and keeps its threefold symmetry. It needn't be the lowest. The FFT grids are set by hand, so that compared runs share them, and VASP warns wherever one is under its accurate size.", "definitions": "A stacking's letters are its planes' sites from the bottom, with capitals for the anions and a space between layers. Two layers are parallel if the sites run the same way from the first plane of each to its second. The binding energy is against the layers alone on the same lattice, per area of one interface, and a spacing is between the facing planes of atoms. The potential's step is the electrostatic potential in the vacuum above less that below, and so is positive where the dipole points up. An electron's vacuum level is that much higher below than above. The polarisation is the dipole per area, which is ε₀ times the step. The moved electrons are those that cross the middle of a gap as the layers are put together.", "known_errors": ["Against measurements, r²SCAN+rVV10's mean absolute error, as a share of their mean, is 16% for the steps of BN's and four dichalcogenides' parallel stacks of 2 to 6 layers (chiefly Wang et al., arXiv:2108.07659, and Cao et al., arXiv:2407.20303; 14 values, mostly too low; 18% in changes between like cases, with 13 of 16 the right way; mark met); 0.3% for hexagonal layers' lattice constants, against their bulk crystals' (11 values, mostly too high; 2.2% in changes between like cases, with 53 of 53 the right way; mark met); 1.6% for the distances between layers' middles, against their bulk crystals' (13 values, mostly too high; 3.4% in changes between like cases, with 67 of 67 the right way; mark met). The marks are our own, and were set beforehand.", "r²SCAN+rVV10's steps are 10% off measured ones in bilayers and 20% in thicker stacks, for BN and dichalcogenides. It puts MoS₂'s above those of WS₂, MoSe₂ and WSe₂, where the one study of all four puts it lowest.", "The LDA has no long-range dispersion. Its binding energies in an early sample of bilayers differ from r²SCAN+rVV10's by 34% (144 cases, mostly below, and 50% at worst).", "Band edges and gaps weren't checked against measurements. These methods' gaps, HSE06's included, are usually under a free layer's quasiparticle gap."], "layers": [{"layer": "GaS", "structure": "of GaSe's type", "r²SCAN+rVV10": {"own_lattice_constant_A": 3.576, "strain_percent": 0.0, "size_of_its_own_step_V": 0.0}}], "each_layer_against_the_one_below": ["parallel", "antiparallel", "parallel"], "lattice_constant_A": {"r²SCAN+rVV10": 3.576, "rev-vdW-DF2": 3.6, "optB86b-vdW": 3.592, "LDA": 3.532}, "binding_energy_meV_per_A2": {"r²SCAN+rVV10": 15.58, "LDA": 8.46}, "spacings_from_the_bottom_A": {"r²SCAN+rVV10": [3.187, 3.204, 3.187], "rev-vdW-DF2": [3.11, 3.135, 3.11], "optB86b-vdW": [3.134, 3.15, 3.134], "LDA": [3.015, 3.058, 3.015]}, "potential's_step_mV": {"r²SCAN+rVV10": 0.0, "rev-vdW-DF2": 0.0, "optB86b-vdW": 0.0, "LDA": 0.0, "HSE06-D3(BJ)": 0.0}, "methods_agree_on_its_sign": "too small to tell", "polarisation_pC_per_m": {"r²SCAN+rVV10": 0.0, "rev-vdW-DF2": 0.0, "optB86b-vdW": 0.0, "LDA": 0.0, "HSE06-D3(BJ)": 0.0}, "rise_of_the_mean_potential_at_the_atoms_from_each_layer_to_the_next_mV": {"r²SCAN+rVV10": [17.0, 0.0, -17.0], "rev-vdW-DF2": [25.9, 0.0, -25.9], "rev-vdW-DF2 with spin–orbit coupling": [26.0, 0.0, -25.9], "optB86b-vdW": [21.7, 0.0, -21.7], "LDA": [30.1, 0.0, -30.1], "HSE06": [14.1, 0.0, -14.0]}, "electrons_moved_up_across_each_gap_1e12_per_cm2": {"r²SCAN+rVV10": [-0.54, 0.0, 0.54]}, "gap_eV": {"r²SCAN+rVV10": 2.076, "rev-vdW-DF2": 1.746, "rev-vdW-DF2 with spin–orbit coupling": 1.744, "optB86b-vdW": 1.798, "LDA": 1.607, "HSE06": 2.548}, "valence_and_conduction_edges_against_the_vacuum_above_eV": {"r²SCAN+rVV10": [-5.979, -3.902], "rev-vdW-DF2": [-5.927, -4.181], "rev-vdW-DF2 with spin–orbit coupling": [-5.925, -4.18], "optB86b-vdW": [-5.911, -4.114], "LDA": [-5.831, -4.224], "HSE06": [-6.28, -3.732]}, "their_places": {"r²SCAN+rVV10": ["0.03 of the way from Γ to K, with 14%, 36%, 36% and 14% on the layers from the bottom", "M, with 9%, 41%, 41% and 9% on the layers from the bottom"], "rev-vdW-DF2 with spin–orbit coupling": ["0.07 of the way from Γ to K, with 14%, 36%, 36% and 14% on the layers from the bottom", "Γ, with 19%, 31%, 31% and 19% on the layers from the bottom"], "HSE06": ["Γ, with 14%, 36%, 36% and 14% on the layers from the bottom", "M, with 9%, 41%, 41% and 9% on the layers from the bottom"]}, "r²SCAN+rVV10_structure": {"cell_A": [[3.0972, -1.7882, 0.0], [3.0972, 1.7882, 0.0], [0.0, 0.0, 42.0]], "fractional_positions": {"S": "0.0000 0.0000 0.1675; 0.0000 0.0000 0.2767; 0.6667 0.6667 0.3526; 0.6667 0.6667 0.4619; 0.0000 0.0000 0.5381; 0.0000 0.0000 0.6474; 0.6667 0.6667 0.7233; 0.6667 0.6667 0.8325", "Ga": "0.3333 0.3333 0.1931; 0.3333 0.3333 0.2511; 0.0000 0.0000 0.3782; 0.0000 0.0000 0.4362; 0.6667 0.6667 0.5638; 0.6667 0.6667 0.6218; 0.3333 0.3333 0.7489; 0.3333 0.3333 0.8069"}}, "run_times": ["r²SCAN+rVV10 relaxation in VASP, 2 runs (4 atoms): 421 to 464 s each on 8 vCPUs (AMD EPYC).", "r²SCAN+rVV10 relaxation in VASP (16 atoms): 1,196 s on 32 vCPUs (Intel Xeon).", "r²SCAN+rVV10 relaxation in VASP (4 atoms): 190 s on 16 vCPUs (Intel Xeon).", "r²SCAN+rVV10 single point and bands in VASP (16 atoms): 813 s on 32 vCPUs (AMD EPYC).", "rev-vdW-DF2 relaxation in VASP, 2 runs (4 atoms): 139 to 238 s each on 8 vCPUs (Intel Xeon).", "rev-vdW-DF2 relaxation in VASP (16 atoms): 695 s on 16 vCPUs (AMD EPYC).", "rev-vdW-DF2 single point and bands in VASP (16 atoms): 480 s on 32 vCPUs (AMD EPYC).", "rev-vdW-DF2 single point and bands with spin–orbit coupling in VASP (16 atoms): 2,001 s on 32 vCPUs (Intel Xeon).", "optB86b-vdW relaxation in VASP, 2 runs (4 atoms): 146 to 241 s each on 8 vCPUs (AMD EPYC, Intel Xeon).", "optB86b-vdW relaxation in VASP (16 atoms): 1,059 s on 16 vCPUs (AMD EPYC).", "optB86b-vdW single point and bands in VASP (16 atoms): 316 s on 32 vCPUs (AMD EPYC).", "LDA relaxation in VASP, 2 runs (4 atoms): 76 to 93 s each on 8 vCPUs (Intel Xeon).", "LDA relaxation in VASP (16 atoms): 666 s on 16 vCPUs (AMD EPYC).", "LDA single point and bands in VASP (16 atoms): 346 s on 32 vCPUs (AMD EPYC).", "r²SCAN+rVV10 single points with spin in VASP (16 atoms): 2,134 s on 32 vCPUs (AMD EPYC).", "r²SCAN+rVV10 single points of the layers, together and alone, in VASP (16 atoms): 1,124 s on 32 vCPUs (Intel Xeon).", "HSE06-D3(BJ) single point in VASP (16 atoms): 1,570 s on 32 vCPUs (AMD EPYC)."]}